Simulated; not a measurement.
{"fragment": "Al(C2H5)3", "formula": "AlC6H15", "covered_by": "tmm*, 2 in the cell, or 1.9 a nm²", "abbreviations": {"tmm": "trimethylenemethane, C4H6"}, "face": "RuAl(100)", "about": "Part of a network of reactions for the thermal atomic layer deposition of RuAl on itself. The slab was cut from the crystal at rev-vdW-DF2's lattice (a = 2.993 Å), and is 8.8 Å thick, with its lowest 57% of atoms held and Al outermost. In rev-vdW-DF2 it had the lowest surface energy of 8 endings of 5 low-index faces that aren't polar, each in its smallest cell, at chemical potentials midway between those of the film's equilibria with its two neighbouring solids. In rev-vdW-DF2's tests of this slab with Cl, CO and an adatom, a finer k-mesh than the energies' moved an energy of adsorption by up to 0.02 eV (0.9%), a wider cell (where the site was the same) by 0.02 eV (0.9%), and more held layers by 0.02 eV (1.2%), where the percentages are of those energies' mean size.", "method": "Plane-wave PAW DFT in our DFT code. rev-vdW-DF2 made the structures and vibrations, from starts that learned potentials proposed, and r²SCAN+rVV10, optB88-vdW and RPBE are single points on those structures. optB88-vdW is close kin to rev-vdW-DF2, so their agreement shows little. RPBE has no dispersion, so it binds large fragments too weakly, to the slab and to each other. A star marks what is adsorbed. Energies are electronic, with no zero-point energy unless they say so. PET-MAD ran with D3 dispersion. The slab is Al48Ru36, with its lowest 48 atoms held, in a cell of 1.07 nm² by 27.5 Å, with a dipole correction. Its k-mesh is 2×2 shifted for structures and 3×3 for energies, which are extrapolated from a Gaussian smearing of 0.2 eV. Each energy had a search for lower electronic states. rev-vdW-DF2's also tested for a magnet, and the other methods have spin only where it found one. In a bond or a structure the slab's atoms are marked (s) and the layer's (l), and z is from the slab's highest atom under the layer alone. Atoms count as bonded within 1.22 times the sum of their covalent radii plus 0.1 Å, and hollows of different stacking aren't told apart. Wavenumbers are with the slab held still, so by the reduced mass the stretch of a bond to one of its atoms is too low, by up to about half where that atom is much the lighter. The layer is held still too, so the stretch of a heavy atom's bond to one of its light atoms can be several times too low. The layer's copies are spectators, and whatever the equation names is added to them. Every structure has that same count, which stay whole on the slab but are arranged anew, and its energy is taken against the layer alone, as its own search arranged it, which needn't be the lowest way. What is added can squeeze the spectators into the rest of a small cell, which can cost more than on a wide face at this coverage. Only a metal atom that is added, bare or in a complex, may bond to spectators, and not if one of its ligands is their like. Any other bond to one counts as another species, and so as another step. Whether such a layer would form, or last at a process's temperature, isn't tested here.", "the_layer_alone_in_rev-vdW-DF2": {"copies_by_their_bonds": {"C to 1 Al (×3)": 2}}, "known_errors": ["Against 9 binding energies of H, O and small molecules on Ru, Rh and Ir, derived from measurements, the mean absolute error was 0.33 eV (29% of the mean size) in rev-vdW-DF2, 0.49 (43%) in r²SCAN+rVV10, 0.33 (29%) in optB88-vdW and 0.29 (25%) in RPBE. In rev-vdW-DF2, all of them were too strong. RPBE's error is mostly that of NH₃ and two alkanes, which it binds too weakly or not at all. In rev-vdW-DF2, 7 differences between them of over 0.2 eV (0.61 on average) were 25% off, and 100% had the right sign. So rev-vdW-DF2 missed our pass mark (0.2 eV and 25%, with differences under 50% off and 85% right in sign). Trends between faces are barely tested. No measured case had a halogen, a precursor or a large ligand, or was on Mo or a compound.", "In all 26 whole reactions that were checked against tabulated enthalpies (of metal halides, carbonyls and RuO₄), all four methods put the way from the gaseous precursor to the film too far uphill, by a mean 1.6 to 1.9 eV a molecule (47% to 57% of the mean size). Their spread doesn't show this error, and how it's shared among the steps is unknown.", "That check is of clean faces. Among spectators only two values were checked, water's binding among O on Ru and CO's barrier to burning among O on Rh (with 0.44 of a layer, against the measured 0.5), and the mean absolute error was 0.18 eV (20% of the mean size) in rev-vdW-DF2, 0.33 (37%) in r²SCAN+rVV10, 0.18 (21%) in optB88-vdW and 0.27 (30%) in RPBE. These are too few for a pass.", "A lower arrangement may exist. A fragment that is no step's reactant has seldom had such a start.", "Of 161 random states and tops on covered faces, a search twice as long from another seed found one lower by over 0.1 eV for 29 (18%), by 1.12 eV at most, and only a higher one for 25. It found one for 1 of the 2 that had none.", "In 14 random cases with no spin in the narrower cells, VASP's r²SCAN+rVV10 gave the saddles' heights over their two ends within 0.008 eV of this program's on average (1.0% of their mean size), and 0.04 eV at worst."], "search": "The learned potential PET-MAD relaxed 56 starts, and then 32 changes to the lowest. The starts brought the free molecule down onto the layer or into a hole in it, or took its poses from the clean face, so a lower form may lie behind a barrier. Another learned potential relaxed the lowest again. DFT relaxed 4 of the proposed structures.", "reaction": "Al(C2H5)3(g) → Al(C2H5)3*", "its_energy_eV": {"covered": {"rev-vdW-DF2": -1.64, "r²SCAN+rVV10": -1.91, "optB88-vdW": -1.71, "RPBE": 0.34, "range": "2.25 eV, 161% of their mean size (0.27 eV without RPBE)", "signs": "differ, but only by RPBE's"}, "clean": {"rev-vdW-DF2": -1.69, "r²SCAN+rVV10": -1.89, "optB88-vdW": -1.69, "RPBE": -0.3}}, "rise_from_the_clean_face_eV": {"rev-vdW-DF2": 0.05, "r²SCAN+rVV10": -0.02, "optB88-vdW": -0.02, "RPBE": 0.64, "range": "0.66 eV, 362% of their mean size (0.07 eV without RPBE)", "signs": "too near zero to tell"}, "entrance": "PET-MAD pressed the molecule through the layer onto the slab and lifted it off in several ways, and DFT relaxed only the highest point of the lowest one or two, with the height of its centre held and springs that keep its bonds from stretching far, which can raise it. A point whose layer then moved by over 0.8 Å is passed over, so the easiest way in may be lower. It lay 3.6 Å from the slab, and at -0.38 eV against the free molecule in rev-vdW-DF2. So no clear barrier over the gas was seen, but the potential may hide one further in.", "in_rev-vdW-DF2": {"bonded": "Al to 4 Al and 1 Ru; C to 1 Al (×2)", "bonded_on_the_clean_face": "Al to 4 Al and 1 Ru; C to 1 Al (×2)", "bonds_to_the_slab_Å": {"Al1–Al(s)": [2.6, 2.64, 3.03, 3.04], "Al1–Ru(s)": [2.74], "C2–Al(s)": [2.27], "C16–Al(s)": [2.38]}, "own_bonds_Å": {"Al1–C2": 2.15, "C2–C5": 1.53, "Al1–C9": 2.0, "C9–C12": 1.53, "Al1–C16": 2.1, "C16–C19": 1.54}, "bader_charge_e": -0.36, "bader_charges_e": {"Al1": 2.07, "C2": -0.83, "C5": 0.02, "C9": -0.63, "C12": 0.03, "C16": -0.76, "C19": 0.03}, "work_function_eV": {"the_layer_alone": 3.76, "with_it": 3.61}, "wavenumbers_cm-1": "57 72 91 112 130 137 144 165 170 183 189 207 226 247 272 282 302 336 416 463 474 551 576 604 882 892 908 934 941 964 977 985 989 1174 1180 1194 1204 1211 1268 1353 1355 1358 1365 1371 1373 1425 1434 1443 1450 1453 1459 2811 2862 2891 2892 2903 2909 2921 2922 2930 2960 2967 2984 2987 3006 3010", "to_the_nearest_spectators_Å": ["H11–H(l) 1.90", "H20–H(l) 1.94"], "structure_Å": "Al1 0.00 0.00 1.51; C2 0.11 -2.04 2.19; H3 0.75 -1.61 2.98; H4 0.74 -2.89 1.88; C5 -1.17 -2.59 2.83; H6 -1.75 -3.18 2.11; H7 -1.85 -1.79 3.18; H8 -0.95 -3.24 3.70; C9 -1.39 0.81 2.70; H10 -1.59 1.83 2.32; H11 -2.34 0.27 2.52; C12 -1.13 0.89 4.21; H13 -0.25 1.51 4.44; H14 -1.98 1.32 4.76; H15 -0.94 -0.11 4.65; C16 1.77 0.89 2.22; H17 1.30 1.86 2.48; H18 2.68 1.24 1.67; C19 2.33 0.23 3.49; H20 2.91 -0.68 3.26; H21 3.00 0.91 4.03; H22 1.54 -0.07 4.19; Ru(s) -0.24 0.16 -1.21; Al(s) -0.72 2.34 -0.28; Al(s) 1.96 0.61 -0.14; Al(s) -2.45 -0.23 -0.26; Al(s) 0.13 -2.05 -0.09; H(l) -4.04 1.12 2.40; H(l) 3.24 -2.32 2.29"}, "run_times": ["a search for a fragment's layers with the learned potential PET-MAD (144 atoms): 2,945 s on 16 vCPUs (AMD EPYC).", "anneals by molecular dynamics, and relaxations with a learned potential, and not DFT (104 atoms): 141 s on one shared H100.", "relaxations with a learned potential, and not DFT, 2 runs (104 to 126 atoms): 1 to 4 s each on one shared H100.", "rev-vdW-DF2 relaxation of a slab in our DFT code, 9 runs (104 to 126 atoms): 65 to 222 s each on 16 vCPUs (AMD EPYC).", "rev-vdW-DF2 single point on a slab in our DFT code, with a search for lower electronic states, 6 runs (104 to 126 atoms): 28 to 485 s each on 16 vCPUs (AMD EPYC).", "a search for a fragment's poses with the learned potential PET-MAD (106 atoms): 1,202 s on 16 vCPUs (AMD EPYC).", "a search for a fragment's poses among spectators with the learned potential PET-MAD, 2 runs (126 atoms): 1,130 to 1,357 s each on 16 vCPUs (AMD EPYC).", "r²SCAN+rVV10 single point on a slab in our DFT code, with a search for lower electronic states, 4 runs (104 to 126 atoms): 132 to 261 s each on 16 vCPUs (AMD EPYC).", "optB88-vdW single point on a slab in our DFT code, with a search for lower electronic states, 4 runs (104 to 126 atoms): 57 to 83 s each on 16 vCPUs (AMD EPYC).", "RPBE single point on a slab in our DFT code, with a search for lower electronic states, 4 runs (104 to 126 atoms): 49 to 70 s each on 16 vCPUs (AMD EPYC).", "rev-vdW-DF2 force constants of an adsorbate by finite differences in our DFT code, 4 runs (126 atoms): 609 to 725 s each on 16 vCPUs (AMD EPYC).", "rev-vdW-DF2 relaxation with a molecule's height held in our DFT code, with the learned potential PET-MAD choosing the steps, 2 runs (126 atoms): 203 to 223 s each on 16 vCPUs (AMD EPYC)."]}